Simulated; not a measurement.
{"formula": "Ba2Ga5Al3", "space_group": "Ibam", "property": "Bader charges", "method": {"name": "r²SCAN, with Bader's analysis of the density", "program": "our DFT code", "known_error": "In our tests on over 100 crystals, our DFT code's and VASP's mean charges of an element differed by 0.01 e in the median, and by about 0.3 e at most, in perchlorates, where our DFT code's match a calculation with all the electrons."}, "notes": ["Sites are numbered by element in the order of the structure's list, and are given only where an element's atoms differ by 0.05 e or more.", "A Bader charge is not an oxidation state: in a salt it's usually smaller, and in an alloy it also counts how the atoms share the space.", "Our own script averages the atoms' charges, and gives any maximum of the density on a bond between two like atoms of a non-metal or metalloid to those atoms.", "Electrons between the atoms, as in an electride, count as an atom's unless the density has a maximum there."], "structure": {"cell": {"a": 10.916, "b": 12.901, "c": 6.44}, "sites": [["Ba", "8j", 0.2427, 0.1262, 0], ["Ga", "4a", 0, 0, 0.25], ["Ga", "8g", 0, 0.2611, 0.25], ["Ga", "8j", 0.1354, 0.3794, 0], ["Al", "4b", 0.5, 0, 0.25], ["Al", "8j", 0.1227, 0.8715, 0]], "relaxed_in": "r²SCAN", "starting_structure": "a calculated one from the Alexandria database"}, "values": {"mean_charges_e": {"Ba": 1.19, "Ga": -0.93, "Al": 0.75}, "charges_of_unlike_sites_e": {"Ga1": -1.1, "Ga2": -0.62, "Ga3": -1.15}, "mean_basin_volumes_Å3": {"Ba": 26.2, "Ga": 25.4, "Al": 15.8}}, "ground_state": {"method": "r²SCAN", "program": "our DFT code", "energy_above_hull_meV_per_atom": 16, "magnetic_order": "none"}, "run_times": {"this_property": ["Our DFT code, r²SCAN single point with Bader charges (20 atoms, 256 k-points): 56 s on 16 vCPUs (Intel Xeon)."]}}